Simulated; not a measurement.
{"formula": "TiSnO4", "space_group": "Cmmm", "property": "effective masses", "method": {"name": "r²SCAN without spin–orbit coupling or phonons, as the bare bands' conductivity masses, averaged over each edge's carriers at 300 K", "program": "The DFT code and BoltzTraP2 26.3.1", "known_error": "In our tests against HSE06 with spin–orbit coupling, r²SCAN's mean masses were 8% off for the electrons of 12 semiconductors and 13% off for the holes of nine, which were mostly too light."}, "notes": ["A carrier's mass is the harmonic mean over directions.", "The distance to the next band is the least at one k-point, among the states within 0.1 eV of the edge.", "The remaining notes are on the crystal's structure and ground state.", "The gap in r²SCAN is typically 20 to 30% too narrow, by our tests."], "values": {"electron_mass_mₑ": 0.79, "electron_masses_by_direction_mₑ": {"along c": 0.68, "along a": 0.81, "along b": 0.94}, "electron_density_of_states_mass_mₑ": 0.76, "effective_density_of_conduction_states_at_300_K_per_cm3": 1.6e+19, "conduction_bottom_at": "Γ", "distance_to_the_next_conduction_band_eV": 1.01, "hole_mass_mₑ": 1.7, "hole_masses_by_direction_mₑ": {"along a": 1.5, "along b": 1.6, "along c": 2.1}, "hole_density_of_states_mass_mₑ": 1.7, "effective_density_of_valence_states_at_300_K_per_cm3": 5.5e+19, "valence_top_at": "Γ", "distance_to_the_next_valence_band_eV": 0.54}, "structure": {"cell": {"a": 6.619, "b": 6.643, "c": 3.071}, "sites": [["Ti", "2a", 0, 0, 0], ["Sn", "2c", 0.5, 0, 0.5], ["O", "4g", 0.2969, 0, 0], ["O", "4j", 0, 0.1871, 0.5]], "relaxed_in": "r²SCAN", "starting_structure": "a calculated one from the Materials Project"}, "ground_state": {"method": "r²SCAN", "program": "dft", "energy_above_hull_meV_per_atom": 25, "magnetic_order": "none"}, "run_times": {"this_property": ["r²SCAN single point with band energies, 5 runs (6 atoms, 128 k-points): from 3 s (bands at 131 k-points) to 7 s (bands at 320 k-points) on 4 vCPUs (AMD EPYC), summing to 23 s.", "BoltzTraP2, band interpolation and Boltzmann transport (6 atoms, 2 bands, 336 irreducible k-points): 5 s on 4 vCPUs (AMD EPYC).", "Together these used 1.9 vCPU-minutes."]}}